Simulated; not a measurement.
{"formula": "Cu2CdIn2Se5", "space_group": "Cm", "property": "phonon spectrum", "method": {"name": "harmonic phonons by finite displacements in r²SCAN+rVV10", "program": "The DFT code for the forces and phonopy 4.13 for the dynamical matrices, with our own scripts for the force constants, their interpolation and the sums", "known_error": "In our tests on crystals that r²SCAN makes metals without moments, the entropy at 298 K was typically 2% from the measured one and at worst 13% too low (13 crystals), the highest optical frequency at Γ, without any longitudinal shift, typically 4% and at worst 14% (14), and the zone's boundary wasn't tested. Those tests had phonopy's usual interpolation, and not this one, which hasn't been tested against measurement. It's least sure for the softest sound waves, which it can make too stiff or too soft, and so for the displacements, above all in layers, chains or molecules."}, "notes": ["The force constants are from frozen waves at 6 distinct wavevectors, on a superlattice that is at least 8 Å across. The softest waves were calculated again with more k-points.", "The electrons are smeared by 0.15 eV, which weakens any anomaly that comes from the Fermi surface.", "On a superlattice under 10 Å across the displacements may be off by 5% or more, since it has few of the long waves on which they rest.", "The sums over the modes are given whether or not the crystal survives to each temperature, and leave out anharmonicity, thermal expansion and the electrons' part.", "The k-points can move a metal's low modes far: in our tests a denser mesh raised one by half in one metal, and made a large imaginary one real in another.", "An instability that the Fermi surface causes between the calculated wavevectors could be missed, as could a weak one to a uniform strain.", "The Debye temperature is that of a Debye spectrum with the same mean frequency, and can lie far from the usual one, which rests on the sound waves.", "Wavevectors q are in the reciprocal axes of the conventional cell.", "The remaining notes are on the crystal's structure and ground state.", "r²SCAN+rVV10 puts Cu's and Ag's filled d levels too high, so such a compound's gap is typically 0.6 to 1.1 eV too narrow, and can close."], "caution": "Some of these results are doubtful; see the notes after them.", "structure": {"cell": {"a": 21.541, "b": 4.139, "c": 5.826, "beta": 105.61}, "sites": [["Cu", "2a", 0, 0, 0], ["Cu", "2a", 0.1914, 0, 0.1984], ["Cd", "2a", 0.4007, 0, 0.417], ["In", "2a", 0.5951, 0, 0.6087], ["In", "2a", 0.7939, 0, 0.8169], ["Se", "2a", 0.0953, 0, 0.3332], ["Se", "2a", 0.288, 0, 0.5324], ["Se", "2a", 0.4988, 0, 0.7927], ["Se", "2a", 0.6948, 0, 0.9895], ["Se", "2a", 0.9031, 0, 0.1385]], "relaxed_in": "r²SCAN+rVV10", "starting_structure": "a calculated one, made by putting other elements into a structure from the Materials Project or the Crystallography Open Database and relaxing it with the learned potential PET-OMat"}, "values": {"has_imaginary_modes": false, "highest_frequency_cm-1": 231, "optical_frequencies_at_gamma_cm-1": [35, 40, 47, 52, 56, 59, 66, 69, 103, 109, 132, 140, 169, 171, 171, 180, 180, 181, 186, 190, 195, 195, 201, 204, 215, 218, 230], "frequencies_at_zone_boundary_cm-1": {"q = (1, 0, 0)": [21, 22, 34, 35, 42, 50, 50, 51, 61, 63, 71, 72, 125, 131, 140, 170, 172, 173, 181, 181, 184, 189, 190, 195, 197, 202, 204, 218, 225, 230], "q = (0, 0, 1/2)": [34, 38, 40, 42, 43, 44, 48, 48, 53, 53, 96, 101, 119, 122, 130, 169, 173, 174, 179, 184, 185, 187, 188, 195, 198, 202, 202, 219, 221, 228], "q = (1, 0, 1/2)": [34, 38, 38, 42, 44, 45, 48, 49, 51, 53, 96, 104, 117, 120, 132, 169, 173, 175, 178, 185, 185, 187, 191, 195, 196, 201, 202, 219, 221, 229], "q = (1/2, 1/2, 1/2)": [38, 40, 45, 52, 56, 60, 60, 64, 72, 74, 122, 126, 137, 141, 147, 168, 174, 176, 180, 184, 187, 190, 195, 196, 201, 204, 204, 212, 218, 223], "q = (1/2, 1/2, 0)": [43, 47, 49, 50, 55, 57, 62, 65, 67, 68, 118, 122, 138, 140, 152, 170, 178, 180, 183, 187, 187, 188, 193, 195, 199, 202, 203, 212, 219, 226]}, "dispersion_cm-1": {"(ζ, 0, 0)": {"ζ = 0": [0, 0, 0, 35, 40, 47, 52, 56, 59, 66, 69, 103, 109, 132, 139, 169, 171, 171, 180, 181, 181, 186, 190, 195, 195, 201, 204, 215, 218, 230], "ζ = 1/2*": [11, 17, 30, 32, 41, 48, 48, 52, 56, 66, 73, 87, 119, 132, 140, 170, 171, 172, 179, 181, 184, 188, 190, 195, 196, 201, 204, 217, 221, 231], "ζ = 1": [21, 22, 34, 35, 42, 50, 50, 51, 61, 63, 71, 72, 125, 131, 140, 170, 172, 173, 181, 181, 184, 189, 190, 195, 197, 202, 204, 218, 225, 230]}, "(0, ζ, 0)": {"ζ = 0": [0, 0, 0, 35, 40, 47, 52, 56, 59, 66, 69, 103, 109, 132, 139, 169, 171, 171, 180, 181, 181, 186, 190, 195, 195, 201, 204, 215, 218, 230], "ζ = 1/2*": [42, 45, 49, 52, 55, 58, 62, 65, 67, 68, 118, 122, 135, 144, 151, 170, 178, 180, 183, 186, 187, 189, 193, 195, 199, 202, 203, 212, 219, 226], "ζ = 1": [21, 22, 34, 35, 42, 50, 50, 51, 61, 63, 71, 72, 125, 131, 140, 170, 172, 173, 181, 181, 184, 189, 190, 195, 197, 202, 204, 218, 225, 230]}, "(0, 0, ζ)": {"ζ = 0": [0, 0, 0, 35, 40, 47, 52, 56, 59, 66, 69, 103, 109, 132, 139, 169, 171, 171, 180, 181, 181, 186, 190, 195, 195, 201, 204, 215, 218, 230], "ζ = 1/4*": [26, 28, 34, 39, 43, 47, 49, 51, 55, 61, 67, 109, 121, 125, 132, 169, 172, 173, 177, 183, 183, 188, 189, 195, 197, 203, 206, 216, 221, 227], "ζ = 1/2": [34, 38, 40, 42, 43, 44, 48, 48, 53, 53, 96, 101, 119, 122, 130, 169, 173, 174, 179, 184, 185, 187, 188, 195, 198, 202, 202, 219, 221, 228]}}, "density_of_states": {"bin_width_cm-1": 20, "percent_of_modes": [0, 6, 18, 10, 1, 4, 9, 2, 12, 20, 12, 5]}, "mean_frequency_cm-1": 135, "mean_frequency_by_element_cm-1": {"Cu": 116, "Cd": 100, "In": 122, "Se": 154}, "debye_temperature_of_the_mean_frequency_K": 258, "widest_gap_cm-1": 15, "branch_groups": [{"branches": 15, "range_cm-1": [0, 152], "kinetic_energy_percent": {"Se": 31, "Cu": 29, "In": 25, "Cd": 15}}, {"branches": 15, "range_cm-1": [167, 231], "kinetic_energy_percent": {"Se": 69, "In": 15, "Cu": 11}}], "zero_point_energy_meV_per_atom": 25.0, "vibrational_free_energy_meV_per_atom": {"50 K": 24, "100 K": 18, "200 K": -8, "298 K": -44, "600 K": -200, "1000 K": -467}, "vibrational_entropy_J_per_K_mol_atoms": {"50 K": 7.0, "100 K": 16.7, "200 K": 31.1, "298 K": 40.4, "600 K": 57.4, "1000 K": 70.1}, "isochoric_heat_capacity_J_per_K_mol_atoms": {"50 K": 10.1, "100 K": 17.9, "200 K": 22.7, "298 K": 23.9, "600 K": 24.7, "1000 K": 24.8}, "isochoric_specific_heat_at_298_K_J_per_g_K": 0.277, "mean_on_site_force_constant_N_per_m": {"Cu": 62, "Cd": 90, "In": 134, "Se": 128}, "rms_displacement_along_one_axis_at_298_K_Å": {"Cu": 0.146, "Cd": 0.142, "In": 0.119, "Se": 0.116}, "rms_displacement_along_one_axis_at_0_K_Å": {"Cu": 0.056, "Cd": 0.048, "In": 0.043, "Se": 0.045}, "rms_displacement_by_axis_at_298_K_Å": {"Cu": {"a": 0.145, "b": 0.138, "c": 0.153}, "Cd": {"a": 0.141, "b": 0.147, "c": 0.143}, "In": {"a": 0.116, "b": 0.118, "c": 0.122}, "Se": {"a": 0.115, "b": 0.117, "c": 0.115}}}, "ground_state": {"method": "r²SCAN+rVV10", "program": "dft", "energy_above_hull_meV_per_atom": 11, "magnetic_order": "none"}, "notes_on_the_results": {"notes": ["For the interpolation, each force constant is shared among its pair's periodic images, with weights that fall as the seventh power of their distance, and the shares are then adjusted to meet Born and Huang's conditions of rotational invariance and zero stress. That leaves the modes at the superlattice's own wavevectors as they were calculated.", "The zone's boundary is listed only where a wave doubles the cell. The softest mode there has 44% of its kinetic energy on Se, 31% on In and 16% on Cu, and moves the atoms mostly along b.", "It's calculated as a metal, without LO–TO splitting, so if the real crystal has a gap, the top of each band of modes may be too low.", "The dispersion's lines are in the reciprocal axes of the conventional cell, and run from Γ up to the wave that doubles the primitive cell. A point with * is interpolated, which is least sure for the lowest branches, and can make a real mode imaginary, or an imaginary one real. On a superlattice under 10 Å across, a low mode with * can be off by half or more, as one was in our test of HfVGe."]}, "run_times": {"this_property": ["r²SCAN+rVV10 single point, 190 runs: from 31 s (10 atoms, 288 k-points) to 3.4 min (20 atoms, 320 k-points) on 16 vCPUs, summing to 4.4 h.", "phonopy, phonon spectrum and thermal properties from given force constants (10 atoms): 2 s on 4 vCPUs (AMD EPYC).", "phonopy, phonon spectrum and thermal properties from given force constants (10 atoms): 3 s on 1 vCPU (Intel Xeon).", "phonopy, phonon density of states from given force constants (10 atoms): 1 s on 1 vCPU (Intel Xeon).", "phonopy, phonon dispersion from given force constants (10 atoms): 1 s on 1 vCPU (Intel Xeon).", "Together these used 70 vCPU-hours."]}}